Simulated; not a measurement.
{"formula": "KVO2(IO3)2", "space_group": "P2_1/c", "property": "band gap", "method": {"name": "HSE06, without phonons or spin–orbit coupling, but for the values that name the coupling", "program": "dft"}, "notes": ["HSE06's band edges were sought on its k-mesh, at points where the ground state's bands lie at or near their edges, and where its own levels pointed to a narrower gap. So a place that symmetry doesn't fix is usually taken from those bands, and is only rough.", "The change that spin–orbit coupling makes to the gap is from HSE06 made self-consistent with it.", "Coordinates of k are in the reciprocal axes of the conventional cell."], "structure": {"cell": {"a": 9.475, "b": 5.212, "c": 16.266, "beta": 110}, "sites": [["K", "4e", 0.0839, 0.2232, 0.4082], ["V", "4e", 0.2977, 0.721, 0.3128], ["I", "4e", 0.225, 0.2248, 0.1781], ["I", "4e", 0.4382, 0.681, 0.0719], ["O", "4e", 0.0716, 0.2369, 0.0777], ["O", "4e", 0.1535, 0.5494, 0.7242], ["O", "4e", 0.1578, 0.0339, 0.7396], ["O", "4e", 0.2607, 0.6774, 0.4022], ["O", "4e", 0.2991, 0.6907, 0.1253], ["O", "4e", 0.3804, 0.1237, 0.5169], ["O", "4e", 0.3953, 0.0593, 0.3366], ["O", "4e", 0.4513, 0.5634, 0.3207]], "relaxed_in": "r²SCAN", "starting_structure": "a measured one from the Crystallography Open Database"}, "values": {"band_gap_eV": 4.19, "gap_type": "indirect", "valence_top_at": "near k = (0.4, 0.29, −0.22)", "conduction_bottom_at": "zone-boundary point k = (0.5, 0, 0)", "least_direct_gap_eV": 4.23, "least_direct_gap_at": "zone-boundary point k = (0.5, 0, 0)", "band_gap_with_spin_orbit_eV": 4.18, "least_direct_gap_with_spin_orbit_eV": 4.22}, "ground_state": {"method": "r²SCAN", "program": "dft", "energy_above_hull_meV_per_atom": 0, "band_gap_eV": 3.05, "band_gap_with_spin_orbit_eV": 3.04, "magnetic_order": "none"}, "notes_on_the_results": {"on_the_method": {"known_error": "In our tests on 35 oxides of early transition metals to which it gave over 4 eV, HSE06's gap was always wider than the measured one, mostly an edge of absorption, by 1.0 eV on average."}}, "run_times": {"this_property": ["HSE06 single point with band energies (48 atoms, 8 k-points, bands at 5 k-points): 61 s on 32 vCPUs (Intel Xeon).", "HSE06 single point with band energies (48 atoms, 6 k-points, bands at 2 k-points): 36 s on 16 vCPUs (AMD EPYC).", "HSE06+SOC single point with band energies (48 atoms, 6 k-points, bands at 2 k-points): 6.6 min on 32 vCPUs (Intel Xeon).", "Together these used 4.2 vCPU-hours."]}}